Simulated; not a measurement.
{"formula": "Ti2CuAu", "space_group": "P4mm", "property": "orbital make-up of the electronic states", "method": {"name": "r²SCAN, with Löwdin's projections of the states", "program": "our DFT code", "known_error": "In our tests on 61 crystals, our DFT code and VASP agreed within 0.05 eV on a centre and 1 point on a share nine times in ten, but another choice of orbitals often changes a share by 10 to 60% of itself, and typically moves a centre by 0.1 eV, or by 0.3 for an early metal's d and 0.7 for a metal's p."}, "notes": ["Our DFT code projects the states on free atoms' orbitals, made orthogonal by Löwdin's method, and our own script averages over energy, so counts and shares are approximate.", "A shell's centre is the mean energy of the middle 80% of its filled states, over all its element's atoms, and its marks are the means around their 10% and 90% points. Its count includes its share of the bonds, so a formally empty shell has one too.", "Energies are from the Fermi level, and states are counted down to −12 eV, or −17 for Ti 3d. A shell may have gaps between its marks, so its centre is a mean and needn't be a level. Weight in a distant band can pull a mark far out, and the centre too.", "Densities of states are of both spins, and are converged to about 5%, except beside narrow peaks and in dips. Those at the Fermi level are averaged over about 0.1 eV, so beside a steep edge they take in its tail.", "The rest of the states lies in shells that aren't named, such as most elements' outer s, or in no orbital, as between the atoms. Most metals' empty p shells aren't projected on, so their neighbours' counts and shares take in part of that weight.", "These states are calculated without spin–orbit coupling, which would split Au 5d."], "structure": {"cell": {"a": 3.218, "c": 5.975}, "sites": [["Ti", "1a", 0, 0, 0], ["Ti", "1b", 0.5, 0.5, 0.2778], ["Cu", "1a", 0, 0, 0.5001], ["Au", "1b", 0.5, 0.5, 0.7483]], "relaxed_in": "r²SCAN", "starting_structure": "a calculated one from the Open Quantum Materials Database"}, "values": {"filled_shells": {"Ti 3d": {"electrons_per_atom": 2.9, "centre_eV": -1.44, "lower_mark_eV": -4.5, "upper_mark_eV": -0.4}, "Cu 3d": {"electrons_per_atom": 9.7, "centre_eV": -3.24, "lower_mark_eV": -4.4, "upper_mark_eV": -2.5}, "Au 5d": {"electrons_per_atom": 9.6, "centre_eV": -5.42, "lower_mark_eV": -6.4, "upper_mark_eV": -3.3}}, "states_at_the_fermi_level_per_eV_per_atom": 0.52, "mean_states_per_eV_per_atom_in_ranges_from_the_fermi_level": {"−1.5 to 0 eV": 0.93, "−0.3 to 0 eV": 0.57, "0 to 0.3 eV": 0.5, "0 to 1.5 eV": 0.89}, "shares_at_the_fermi_level_percent": {"Ti 3d": 65, "Cu 3d": 3, "Au 5d": 2, "the rest": 30}, "states_at_the_fermi_level_per_eV_per_atom_of_its_element": {"Ti 3d": 0.67, "Cu 3d": 0.056, "Au 5d": 0.047}}, "ground_state": {"method": "r²SCAN", "program": "our DFT code", "energy_above_hull_meV_per_atom": 6, "magnetic_order": "none"}, "notes_on_the_results": {"notes": ["Within 1.5 eV of the Fermi level the density of states, per eV and atom and averaged over about 0.1 eV, is highest (1.84) at −0.85 eV. It stays above half of that from −1.28 to −0.68 eV. Within 1.5 eV of the Fermi level it is lowest (0.41) at +0.45 eV."]}, "run_times": {"this_property": ["Our DFT code, r²SCAN single point with density of states (4 atoms, 726 k-points, 4,400-point k-mesh for the density of states): 28 s on 4 vCPUs (AMD EPYC)."]}}